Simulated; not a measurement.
{"material": "amorphous Al₄₅Ti₂₁Zr₂₁Hf₁₃ oxide", "family": "amorphous high-κ oxides", "design": {"base": "Al", "second": "Zr", "second_percent": 21, "third": "Hf", "third_percent": 13, "fourth": "Ti", "fourth_percent": 21, "nitrogen": 0}, "nominal_atomic_percent": {"Al": 16.22, "Hf": 4.68, "O": 63.96, "Ti": 7.57, "Zr": 7.57}, "method": "The learned potential PET-MAD-S 1.6 cooled 6 melts of about 99 atoms (starting temperature 3000 to 4100 K) at 65 to 90 K/ps, with its pressure corrected to DFT's, to 45% of their starting temperature, and then to 300 K in a few ps. r²SCAN+rVV10 then relaxed each glass's atoms and volume at 0 K. Springs kept the hot anions from pairing. So fast a quench leaves more disorder than a real glass has, and the composition may really crystallise or unmix. VASP then calculated the cells in r²SCAN+rVV10 at one k-point, without spin. A cell counts as relaxed if no force is over 0.15 eV/Å. A learned potential proposes how the ions follow a strain or a field, and directions in which it slides are pinned. That can leave one cell's modulus a fifth too high. The moduli are Voigt's averages, an upper bound. Neighbours are counted within 1.32 times the cation's usual distance to its three nearest anions, and their means are over the cations. The mean bond length averages each kind of bond's median. The formation energy is from the elements' crystals and molecules, whose runs had their own cutoff and k-meshes, with no correction. The electrons' responses are plain r²SCAN's. The spectrum is of independent electrons on a finer mesh, with the empty bands raised by HSE06's shift. Tauc's line is fitted where α is 30,000 to 200,000 per cm, and no gap is given where it ends well below the cells' lowest transitions. The index is at 633 nm, from ε∞ in a finite field, with that spectrum's dispersion.", "check_against_measurements": {"summary": "Against measurements on dense films and bulk glasses of oxides and oxynitrides, this method's mean error, and its root-mean-square error in a change, were: density 1% low and 5% (45 cases); Young's modulus 18% low and 21% (29 cases); index 1% high and 3% (34 cases); dielectric constant κ 3% low and 37% (76 cases); Tauc gap 13% low and 23% (31 cases, and 1 with no value). Over amorphous materials of all sorts, they were 1% high and 2% for 50 bond lengths, and 1% high and 13% for 53 coordination numbers. No formation energy or thermal conductivity was compared.", "properties": {"density": {"bar": "met", "least_change_taken_as_resolved": "12%"}, "Young's modulus": {"bar": "missed, with an error in a change of 21% (23% among films), against a bar of 11% and 64% for predicting no change", "least_change_taken_as_resolved": "26%"}, "refractive index": {"bar": "missed, with an error in a change of 4.1% among films, against a bar of 3.5% and 19% for predicting no change", "least_change_taken_as_resolved": "7%"}, "dielectric constant κ": {"bar": "missed, with an error in a change of 37% (45% among films), against a bar of 15% and 90% for predicting no change", "least_change_taken_as_resolved": "57%"}, "Tauc gap": {"bar": "missed, with an error in a change of 23%, against a bar of 9% and 39% for predicting no change", "least_change_taken_as_resolved": "26%"}, "mean bond length": {"bar": "missed, with an error in a change of 2.7% among films, against a bar of 2% and 22% for predicting no change", "least_change_taken_as_resolved": "4%"}, "mean coordination number": {"bar": "missed, with an error in a change of 13% (15% among films), against a bar of 10% and 69% for predicting no change", "least_change_taken_as_resolved": "17%"}}}, "density_g_per_cm3": {"mean": 4.915, "standard_error": 0.031, "cells": 6}, "youngs_modulus_gpa": {"mean": 149.504, "standard_error": 7.038, "cells": 6}, "refractive_index": {"mean": 2.025, "standard_error": 0.019, "cells": 4}, "static_dielectric_constant": {"mean": 16.011, "standard_error": 0.943, "cells": 4}, "tauc_gap_ev": {"mean": 4.298, "standard_error": 0.079, "cells": 4}, "mean_coordination": {"mean": 5.523, "standard_error": 0.038, "cells": 6}, "mean_bond_length_angstrom": {"mean": 1.968, "standard_error": 0.002, "cells": 6}, "formation_energy_ev_per_atom": {"mean": -3.413, "standard_error": 0.003, "cells": 6}, "reuss_lower_bound_on_youngs_modulus_gpa": 133.114, "neighbours": {"Al": {"O": {"number": 4.833, "median_distance_angstrom": 1.828}}, "Hf": {"O": {"number": 6.571, "median_distance_angstrom": 2.108}}, "O": {"Al": {"number": 1.221, "median_distance_angstrom": 1.828}, "Hf": {"number": 0.484, "median_distance_angstrom": 2.108}, "Ti": {"number": 0.634, "median_distance_angstrom": 1.931}, "Zr": {"number": 0.771, "median_distance_angstrom": 2.132}}, "Ti": {"O": {"number": 5.356, "median_distance_angstrom": 1.931}}, "Zr": {"O": {"number": 6.511, "median_distance_angstrom": 2.132}}}, "spectrum": {"note": "Near and below the gap it includes the defect states that so fast a quench leaves.", "photon_energy_ev": [3.3, 3.8, 4.3, 4.8, 5.3, 5.8, 6.3, 6.8, 7.3], "epsilon_2": [0.0, 0.0, 0.022, 0.27, 1.002, 1.745, 2.285, 2.818, 3.234]}, "notes_on_the_results": {"remarks": ["HSE06's highest filled and lowest empty levels at Γ, which may be a defect's, lie 4.64, 4.15, 4.47, 4.11 eV apart in the cells. It puts the six levels on each side of the gap 1.27 eV further apart, on average, than r²SCAN does.", "Tauc's line is fitted to the cells' mean r²SCAN spectrum of independent electrons, raised by that much, where α is 30,000 to 200,000 cm⁻¹. α first reaches 10,000 cm⁻¹ at 4.60 eV and 100,000 cm⁻¹ at 5.25 eV.", "The cells' own indices are 2.003, 2.059, 1.981, 2.054, and those cells' mean density is 4.919 g/cm³."]}, "run_times": ["melt and quench on the learned potential PET-MAD-S 1.6 (with VASP's single points, to correct its pressure), 6 runs (97 to 100 atoms): 5,589 to 8,372 s each on 4 vCPUs (AMD EPYC).", "r²SCAN+rVV10 relaxation in VASP, 6 runs (97 to 100 atoms): 415 to 787 s each on 16 vCPUs (AMD EPYC, Intel Xeon).", "r²SCAN response to a field in VASP, 4 runs (97 to 100 atoms): 1,367 to 3,340 s each on 16 vCPUs (AMD EPYC).", "r²SCAN+rVV10 force constants in VASP, 4 runs (97 to 100 atoms): 485 to 830 s each on 16 vCPUs (AMD EPYC, Intel Xeon).", "r²SCAN+rVV10 elastic constants in VASP, 6 runs (97 to 100 atoms): 927 to 1,631 s each on 16 vCPUs (AMD EPYC, Intel Xeon).", "HSE06 levels in VASP, 4 runs (97 to 100 atoms): 181 to 382 s each on 16 vCPUs (AMD EPYC, Intel Xeon).", "r²SCAN optical spectrum in VASP, 4 runs (97 to 100 atoms): 880 to 1,158 s each on 16 vCPUs (AMD EPYC)."]}